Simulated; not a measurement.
{"fragment": "AlH2(acac)", "formula": "AlC5H9O2", "abbreviations": {"acac": "acetylacetonate, C5H7O2"}, "face": "Ru(0001)", "about": "Part of a network of reactions for the thermal atomic layer deposition of Ru on itself. The slab was cut from the crystal at rev-vdW-DF2's lattice (a = 2.711, c = 4.276 Å), and is 6.4 Å thick, with its lowest 50% of atoms held. In rev-vdW-DF2's tests of this slab with Cl, CO and an adatom, a finer k-mesh than the energies' moved an energy of adsorption by up to 0.01 eV (0.5%), a wider cell (where the site was the same) by 0.01 eV (0.6%), and more held layers by 0.07 eV (3.3%), where the percentages are of those energies' mean size.", "method": "Plane-wave PAW DFT. rev-vdW-DF2 made the structures and vibrations, from starts that learned potentials proposed, and r²SCAN+rVV10, optB88-vdW and RPBE are single points on those structures. optB88-vdW is close kin to rev-vdW-DF2, so their agreement shows little, and RPBE has no dispersion, so it binds large fragments too weakly. A star marks what is adsorbed. Each fragment is alone in its cell on a clean face, where a film that grows is crowded and rough. Energies are electronic, with no zero-point energy unless they say so. The slab is Ru64, with its lowest 32 atoms held, in a cell of 1.02 nm² by 27.5 Å, with a dipole correction. Its k-mesh is 2×2 shifted for structures and 3×3 shifted for energies, which are extrapolated from a Gaussian smearing of 0.2 eV. Each energy had a search for lower electronic states. rev-vdW-DF2's also tested for a magnet, and the other methods have spin only where it found one. Free molecules and solids were relaxed in rev-vdW-DF2 too, in cells and meshes of their own, and each method has one cutoff for them and the slab. Atoms count as bonded within 1.22 times the sum of their covalent radii plus 0.1 Å, and hollows of different stacking aren't told apart. Wavenumbers are with the slab held still, so by the reduced mass the stretch of a bond to one of its atoms is too low, by up to about half where that atom is much the lighter.", "search": "The learned potential PET-MAD relaxed 112 starts, which were made by docking it at random sites. It then tried 96 changes to the lowest. Another learned potential relaxed 144 more starts. DFT relaxed 2 of the proposed structures.", "known_errors": ["Against 9 binding energies of H, O and small molecules on Ru, Rh and Ir, derived from measurements, the mean absolute error was 0.33 eV (29% of the mean size) in rev-vdW-DF2, 0.49 (43%) in r²SCAN+rVV10, 0.33 (29%) in optB88-vdW and 0.29 (25%) in RPBE. In rev-vdW-DF2, all of them were too strong. RPBE's error is mostly that of NH₃ and two alkanes, which it binds too weakly or not at all. In rev-vdW-DF2, 7 differences between them of over 0.2 eV (0.61 on average) were 25% off, and 100% had the right sign. So rev-vdW-DF2 missed our pass mark (0.2 eV and 25%, with differences under 50% off and 85% right in sign). Trends between faces are barely tested. No measured case had a halogen, a precursor or a large ligand, or was on Mo or a compound.", "In all 26 whole reactions that were checked against tabulated enthalpies (of metal halides, carbonyls and RuO₄), all four methods put the way from the gaseous precursor to the film too far uphill, by a mean 1.6 to 1.9 eV a molecule (47% to 57% of the mean size). Their spread doesn't show this error, and how it's shared among the steps is unknown.", "A random 75 early fragments were searched again, about three times as hard and from another seed. In rev-vdW-DF2 that found a state over 0.1 eV lower (3% of a mean formation energy) in 6 of them, by at most 0.8 eV. The larger ones among them had had about 50 to 65 starts on PET-MAD, where later ones have 112."], "first_starts_that_became_something_else_on_PET-MAD": {"AlH(acac)* + H*": 49, "AlH(CH3C(O)CC(CH3)O)* + 2 H*": 4, "Al(acac)* + 2 H*": 3, "AlH3(CH3C(O)CC(CH3)O)*": 1, "others": 2}, "adsorption_energy_eV": {"reaction": "AlH2(acac)(g) → AlH2(acac)*", "rev-vdW-DF2": -3.45, "r²SCAN+rVV10": -4.03, "optB88-vdW": -3.33, "RPBE": -2.16, "range": "1.87 eV, 58% of their mean size (0.70 eV without RPBE)", "signs": "agree"}, "formation_energy_eV": {"reaction": "Al(solid) + 5 CH4(g) + 2 H2O(g) → AlH2(acac)* + 7.5 H2(g)", "rev-vdW-DF2": 0.78, "r²SCAN+rVV10": 0.9, "optB88-vdW": 0.56, "RPBE": 3.02, "range": "2.46 eV, 187% of their mean size (0.34 eV without RPBE)", "signs": "agree"}, "desorption": {"about": "Whole, by detailed balance with an ideal gas, assuming that every collision sticks with no barrier, on 15 sites a nm². It may react sooner. The adsorbate's atoms vibrate harmonically on a rigid slab, with imaginary modes and those under 50 cm⁻¹ raised to that, which understates the entropy of what is loosely bound.", "°C": [200, 300, 400], "rev-vdW-DF2_zero_point_change_on_adsorbing_eV": 0.0, "free_energy_of_adsorption_at_10_Pa_eV": {"rev-vdW-DF2": [-2.05, -1.76, -1.48], "r²SCAN+rVV10": [-2.63, -2.34, -2.06], "optB88-vdW": [-1.93, -1.65, -1.36], "RPBE": [-0.76, -0.47, -0.19]}, "log10_rate_constant_per_s": {"rev-vdW-DF2": [-18.0, -11.7, -7.3], "r²SCAN+rVV10": [-24.1, -16.8, -11.6], "optB88-vdW": [-16.7, -10.7, -6.4], "RPBE": [-4.2, -0.4, 2.3], "range": [19.9, 16.4, 13.9], "range_without_RPBE": [7.4, 6.1, 5.2]}}, "in_rev-vdW-DF2": {"bonded": "Al to 3 Ru; O to 1 Ru; H to 1 Ru (×2)", "bonds_to_the_slab_Å": {"Al1–Ru(s)": [2.46, 2.46, 2.89], "O7–Ru(s)": [2.31], "H16–Ru(s)": [1.69], "H17–Ru(s)": [1.69]}, "own_bonds_Å": {"C2–C6": 1.48, "Al1–O7": 1.86, "C6–O7": 1.3, "C6–C8": 1.4, "C8–C10": 1.4, "C10–C11": 1.5, "Al1–O15": 1.81, "C10–O15": 1.3, "Al1–H16": 1.88, "Al1–H17": 1.89}, "bader_charge_e": 0.49, "bader_charges_e": {"Al1": 2.27, "C2": 0.0, "C6": 0.69, "O7": -1.29, "C8": -0.03, "C10": 0.71, "C11": 0.03, "O15": -1.31}, "work_function_eV": {"clean": 5.3, "with_it": 3.48}, "d_band_centre_of_the_bonded_atoms_when_clean_eV": -1.46, "largest_move_of_a_slab_atom_Å": 0.1, "wavenumbers_cm-1": "17 42 47 105 114 121 153 157 171 219 263 271 333 350 360 390 423 517 520 618 629 692 783 785 811 932 943 990 1005 1012 1015 1175 1281 1322 1347 1355 1390 1407 1417 1421 1477 1526 1682 1695 2843 2911 2953 3004 3044 3056 3122", "structure_Å": "Al1 0.00 0.00 2.03; C2 0.30 3.93 3.42; H3 -0.58 4.35 2.91; H4 1.16 4.20 2.78; H5 0.42 4.38 4.41; C6 0.20 2.45 3.48; O7 0.02 1.83 2.35; C8 0.28 1.73 4.69; H9 0.42 2.30 5.60; C10 0.20 0.34 4.79; C11 0.28 -0.34 6.12; H12 0.41 0.37 6.94; H13 1.12 -1.05 6.11; H14 -0.64 -0.93 6.28; O15 0.04 -0.46 3.77; H16 -1.83 -0.28 1.70; H17 1.84 -0.28 1.69; Ru(s) -1.43 -0.33 0.06; Ru(s) 1.43 -0.33 0.05; Ru(s) 0.00 2.12 0.06"}, "run_times": ["a search for a fragment's poses with the learned potential PET-MAD (81 atoms): 1,104 s on 16 vCPUs (Intel Xeon).", "relaxations with a learned potential, and not DFT (81 atoms): 30 s on one shared H100.", "rev-vdW-DF2 relaxation of a slab, 3 runs (64 to 81 atoms): 29 to 336 s each on 16 vCPUs (AMD EPYC).", "rev-vdW-DF2 single point on a slab, with a search for lower electronic states, 3 runs (64 to 81 atoms): 17 to 437 s each on 16 vCPUs (AMD EPYC).", "r²SCAN+rVV10 single point on a slab, with a search for lower electronic states, 2 runs (64 to 81 atoms): 195 to 411 s each on 16 vCPUs (AMD EPYC, Intel Xeon).", "optB88-vdW single point on a slab, with a search for lower electronic states, 2 runs (64 to 81 atoms): 38 to 118 s each on 16 vCPUs (AMD EPYC).", "RPBE single point on a slab, with a search for lower electronic states, 2 runs (64 to 81 atoms): 31 to 46 s each on 16 vCPUs (AMD EPYC).", "rev-vdW-DF2 force constants of an adsorbate by finite differences in the DFT code, 3 runs (81 atoms): 677 to 1,509 s each on 16 vCPUs (AMD EPYC, Intel Xeon)."]}